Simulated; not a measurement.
{"formula": "Lu5Ni19B6", "space_group": "P6/mmm", "property": "Bader charges", "method": {"name": "r²SCAN, with Bader's analysis of the density", "program": "our DFT code", "known_error": "In our tests on over 100 crystals, our DFT code's and VASP's mean charges of an element differed by 0.01 e in the median, and by about 0.3 e at most, in perchlorates, where our DFT code's match a calculation with all the electrons."}, "notes": ["Sites are numbered by element in the order of the structure's list, and are given only where an element's atoms differ by 0.05 e or more.", "A Bader charge is not an oxidation state: in a salt it's usually smaller, and in an alloy it also counts how the atoms share the space.", "Our own script averages the atoms' charges, and gives any maximum of the density on a bond between two like atoms of a non-metal or metalloid to those atoms.", "Electrons between the atoms, as in an electride, count as an atom's unless the density has a maximum there."], "values": {"mean_charges_e": {"Lu": 1.67, "Ni": -0.33, "B": -0.35}, "charges_of_unlike_sites_e": {"Ni1": -0.26, "Ni2": -0.39, "Ni3": -0.33, "Ni4": -0.32}, "mean_basin_volumes_Å3": {"Lu": 13.4, "Ni": 12.3, "B": 8.0}}, "structure": {"cell": {"a": 4.882, "c": 16.846}, "sites": [["Lu", "1a", 0, 0, 0], ["Lu", "2e", 0, 0, 0.2016], ["Lu", "2e", 0, 0, 0.4036], ["Ni", "3g", 0.5, 0, 0.5], ["Ni", "4h", "1/3", "2/3", 0.2044], ["Ni", "6i", 0.5, 0, 0.0855], ["Ni", "6i", 0.5, 0, 0.3224], ["B", "2c", "1/3", "2/3", 0], ["B", "4h", "1/3", "2/3", 0.4088]], "relaxed_in": "r²SCAN", "starting_structure": "a measured one from the Crystallography Open Database"}, "ground_state": {"method": "r²SCAN", "program": "our DFT code", "energy_above_hull_meV_per_atom": 6, "magnetic_order": "none"}, "run_times": {"this_property": ["Our DFT code, r²SCAN single point with Bader charges (30 atoms, 300 k-points): 52 s on 16 vCPUs (Intel Xeon)."]}}